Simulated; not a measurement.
{"formula": "Cs3Rb3MgF8", "space_group": "R-3m", "property": "band gap", "method": {"name": "HSE06, without phonons or spin–orbit coupling, but for the values that name the coupling", "program": "dft"}, "values": {"band_gap_eV": 6.32, "gap_type": "direct", "valence_top_at": "Γ", "conduction_bottom_at": "Γ", "least_direct_gap_eV": 6.32, "band_gap_with_spin_orbit_eV": 6.31}, "structure": {"cell": {"a": 7.857, "c": 19.992}, "sites": [["Cs", "9d", 0.5, 0, 0.5], ["Rb", "9e", 0.5, 0, 0], ["Mg", "3a", 0, 0, 0], ["F", "6c", 0, 0, 0.2568], ["F", "18h", 0.1244, 0.8756, 0.0586]], "relaxed_in": "r²SCAN", "starting_structure": "a calculated one from the Alexandria database"}, "ground_state": {"method": "r²SCAN", "program": "dft", "energy_above_hull_meV_per_atom": 59, "band_gap_eV": 5.21, "magnetic_order": "none"}, "notes_on_the_results": {"notes": ["The gap with spin–orbit coupling is HSE06's, less the 0.01 eV that the coupling takes from the gap in r²SCAN on this structure."], "on_the_method": {"known_error": "In our tests on 19 halides to which it gave over 6 eV, HSE06 was 2 eV narrower than the measured gap on average."}}, "run_times": {"this_property": ["HSE06 single point with band energies (15 atoms, 16 k-points, bands at 3 k-points): 20 s on 16 vCPUs (Intel Xeon).", "r²SCAN+SOC single point with band energies (15 atoms, 3×3×3 k-mesh, with a search for the band edges over many further k-points): 13 s on 16 vCPUs (Intel Xeon).", "Together these used 8.8 vCPU-minutes.", "Of these, the runs added for a study of the band edges with spin–orbit coupling (methods run: r²SCAN+SOC) used 3.5 vCPU-minutes.", "A calculation may also rest on runs that weren't added for it."]}}